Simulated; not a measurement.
{"formula": "CaRuIrAs2", "space_group": "I-4m2", "property": "Mössbauer parameters", "of": {"nucleus": "99Ru"}, "method": {"name": "r²SCAN", "program": "dft", "known_error": "In our tests its isomer shifts missed 11 measured ones by 0.06 mm/s on average, of a range of 1.9."}, "notes": ["The parameters are for atoms at rest. Velocities are for the γ ray of 89.4 keV. The coupling is eQVzz, for the excited level's tabulated quadrupole moment Q of +231 mb (Stone, IAEA, INDC(NDS)-0833, 2021).", "The isomer shift is against Ru metal, from the density at the nucleus by a straight line that is fitted to the measured shifts of 11 sites. Four of those are complex ions, which we calculated in salts of our own choice. We haven't compared this nucleus's calculated couplings with measured ones.", "Spin–orbit coupling is left out, which can move the gradients at and beside Ir. In our tests it moved some heavy elements' by next to nothing, and Bi's in Bi₂Se₃ by over half."], "values": {"sites": {"Ru": {"isomer_shift_mm_per_s": -0.61, "quadrupole_coupling_mm_per_s": 0.03, "Vzz_1e21_V_per_m2": 0.38, "asymmetry": 0, "Vzz_axis": "along c"}}}, "structure": {"cell": {"a": 4.099, "c": 11.176}, "sites": [["Ca", "2a", 0, 0, 0], ["Ru", "2c", 0, 0.5, 0.25], ["Ir", "2d", 0, 0.5, 0.75], ["As", "4e", 0, 0, 0.3668]], "relaxed_in": "r²SCAN", "starting_structure": "a calculated one from the Alexandria database"}, "ground_state": {"method": "r²SCAN", "program": "dft", "energy_above_hull_meV_per_atom": 32, "magnetic_order": "none"}, "notes_on_the_results": {"notes": ["By Löwdin's projections, Ru's d orbitals hold 7.55 electrons, and dxy + dx²−y² − (dxz + dyz)/2 − dz² is −0.24, with z along the axis of Vzz. These counts move charge from anions to cations, so they compare only between sites with like neighbours, and to about 0.03 electron. A positive imbalance makes Vzz more positive, but uneven p orbitals, which aren't counted, often outweigh it."]}, "run_times": {"this_property": ["r²SCAN single point with electric field gradients, 2 runs (5 atoms): 35 s (1,944 k-points) and 42 s (4,000 k-points) on 4 vCPUs (AMD EPYC).", "r²SCAN single point (5 atoms, 864 k-points): 20 s on 4 vCPUs (AMD EPYC).", "Together these used 6.5 vCPU-minutes."]}}